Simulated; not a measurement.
{"formula": "C2H6MgO6", "space_group": "P2_1/c", "property": "orbital make-up of the electronic states", "method": {"name": "r²SCAN+rVV10, with Löwdin's projections of the states", "program": "our DFT code", "known_error": "In our tests on 61 crystals, our DFT code and VASP agreed within 0.05 eV on a centre and 1 point on a share nine times in ten, but another choice of orbitals often changes a share by 10 to 60% of itself, and typically moves a centre by 0.1 eV, or by 0.3 for an early metal's d and 0.7 for a metal's p."}, "notes": ["Our DFT code projects the states on free atoms' orbitals, made orthogonal by Löwdin's method, and our own script averages over energy, so counts and shares are approximate.", "A shell's centre is the mean energy of the middle 80% of its filled states, over all its element's atoms, and its marks are the means around their 10% and 90% points. Its count includes its share of the bonds, so a formally empty shell has one too.", "What a shell has below the lowest energy that is counted, as in the 2s bands of N, O and F, is left out, so its count can be short.", "Energies are from the valence-band top, and states are counted down to −12 eV. A shell may have gaps between its marks, so its centre is a mean and needn't be a level. Weight in a distant band can pull a mark far out, and the centre too.", "The shares of the highest filled and the lowest empty state are means over any states that are degenerate with them. Those within 0.3 eV can differ, since a flatter band nearby can outweigh that state.", "The rest of the states lies in shells that aren't named, such as most elements' outer s, or in no orbital, as between the atoms. Most metals' empty p shells aren't projected on, so their neighbours' counts and shares take in part of that weight.", "The remaining notes are on the crystal's structure and ground state.", "The gap in r²SCAN+rVV10 is typically 20 to 30% too narrow, by our tests."], "values": {"filled_shells": {"H 1s": {"electrons_per_atom": 0.5, "centre_eV": -5.69, "lower_mark_eV": -8.7, "upper_mark_eV": -0.4}, "C 2p": {"electrons_per_atom": 2.0, "centre_eV": -5.46, "lower_mark_eV": -8.5, "upper_mark_eV": -3.4}, "O 2p": {"electrons_per_atom": 4.9, "centre_eV": -2.9, "lower_mark_eV": -6.9, "upper_mark_eV": -0.4}}, "shares_within_0.3_eV_of_the_valence_band_top_percent": {"O 2p": 84, "H 1s": 10, "C 2p": 3, "the rest": 3}, "shares_within_0.3_eV_of_the_conduction_band_bottom_percent": {"C 2p": 55, "O 2p": 35, "H 1s": 2, "the rest": 8}, "shares_of_the_highest_filled_state_percent": {"O 2p": 85, "H 1s": 10, "C 2p": 3, "the rest": 3}, "shares_of_the_lowest_empty_state_percent": {"C 2p": 54, "O 2p": 34, "H 1s": 2, "the rest": 10}}, "structure": {"cell": {"a": 8.512, "b": 6.947, "c": 9.375, "beta": 98.28}, "sites": [["Mg", "2a", 0, 0, 0], ["Mg", "2d", 0.5, 0, 0.5], ["H", "4e", 0.0376, 0.1544, 0.275], ["H", "4e", 0.165, 0.0385, 0.622], ["H", "4e", 0.2057, 0.1036, 0.2348], ["H", "4e", 0.2638, 0.6188, 0.4506], ["H", "4e", 0.2947, 0.1015, 0.9865], ["H", "4e", 0.3997, 0.7361, 0.7402], ["C", "4e", 0.1683, 0.6024, 0.0687], ["C", "4e", 0.4815, 0.209, 0.2178], ["O", "4e", 0.0584, 0.7193, 0.0813], ["O", "4e", 0.0935, 0.116, 0.1948], ["O", "4e", 0.2206, 0.0116, 0.9309], ["O", "4e", 0.2829, 0.6368, 0.0005], ["O", "4e", 0.413, 0.1032, 0.298], ["O", "4e", 0.4228, 0.2423, 0.5921]], "relaxed_in": "r²SCAN+rVV10", "starting_structure": "a calculated one from the Materials Project"}, "ground_state": {"method": "r²SCAN+rVV10", "program": "our DFT code", "energy_above_hull_meV_per_atom": 77, "magnetic_order": "none"}, "run_times": {"this_property": ["Our DFT code, r²SCAN+rVV10 single point with density of states (60 atoms, 36 k-points, 336-point k-mesh for the density of states): 93 s on 16 vCPUs (AMD EPYC)."]}}